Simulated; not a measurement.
{"formula": "Na2Fe(SO4)2·2H2O", "space_group": "P2_1/c", "property": "band gap", "method": {"name": "HSE06, without phonons or spin–orbit coupling", "program": "dft", "known_error": "In our tests on 44 magnetic insulators of 3d metals, HSE06 missed the measured gap, mostly an edge of absorption, by 0.7 eV on average, and was usually too wide."}, "notes": ["Whether the gap is direct is judged in the zone of the magnetic cell, which is twice as large as the crystal's primitive cell and folds its bands.", "Excitations within a partly filled d shell can absorb light far below this gap.", "The remaining notes are on the crystal's structure and ground state.", "r²SCAN+U can choose the wrong magnetic order, or give one to a crystal that really has none."], "structure": {"cell": {"a": 5.72, "b": 12.916, "c": 5.453, "beta": 105.96}, "sites": [["Na", "4e", 0.4243, 0.1175, 0.7464], ["Fe", "2a", 0, 0, 0], ["H", "4e", 0.0927, 0.2044, -0.0027], ["H", "4e", 0.3172, 0.1533, 0.1885], ["S", "4e", 0.223, 0.6175, 0.0734], ["O", "4e", 0.013, 0.1696, 0.4894], ["O", "4e", 0.1886, 0.1402, 0.0299], ["O", "4e", 0.2318, 0.5397, 0.873], ["O", "4e", 0.2661, 0.5609, 0.3225], ["O", "4e", 0.4245, 0.6914, 0.0909]], "relaxed_in": "r²SCAN+U (U = 2.5 eV on Fe)", "starting_structure": "a calculated one from the Materials Project"}, "values": {"band_gap_eV": 4.32, "gap_type": "direct", "least_direct_gap_eV": 4.32, "sizes_of_the_largest_moments_within_atomic_spheres_μB": {"Fe": 3.5}}, "ground_state": {"method": "r²SCAN+U", "program": "dft", "energy_above_hull_meV_per_atom": 0, "band_gap_eV": 3.61, "magnetic_order": "antiferromagnetic"}, "run_times": {"this_property": ["HSE06 single point with band energies (76 atoms, 8 k-points, bands at 4 k-points, spin-polarised): 2.6 min on 32 vCPUs (AMD EPYC)."]}}